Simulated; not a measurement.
{"formula": "V9Cr3B8", "space_group": "P2/m", "property": "plasma frequency and Fermi velocity", "method": {"name": "r²SCAN", "program": "The DFT code and BoltzTraP2 26.3.1", "known_error": "In our tests on 28 metals, its plasma frequencies missed the measured ones by 13% in the median and were mostly too high, most of all in the magnets Fe and FeSn, at 1.7 and 2.6 times the measured."}, "notes": ["BoltzTraP2 interpolated the bands from 2184 irreducible k-points. The sums over the Fermi surface are at 300 K, without spin–orbit coupling. The plasma frequency is Drude's, unscreened. All electrons are taken to have one mean free path λ, which isn't calculated. Correlations that make electrons heavier are left out.", "These are the figures of the magnetic order that is given, and can change much with that order.", "The remaining notes are on the crystal's structure and ground state.", "r²SCAN puts the magnetic metals Cr, Fe and Co too low in energy beside many of their compounds, so one that has been made can seem unstable, most of all where that element is among its competing phases."], "caution": "The crystal's structure or ground state is in some doubt; see the notes after the results.", "structure": {"cell": {"a": 5.636, "b": 2.992, "c": 11.274, "beta": 90}, "sites": [["V", "1a", 0, 0, 0], ["V", "2n", 0.1788, 0.5, 0.3404], ["V", "2n", 0.1806, 0.5, 0.8374], ["V", "2n", 0.3214, 0.5, 0.5889], ["V", "2n", 0.323, 0.5, 0.0907], ["Cr", "1c", 0, 0, 0.5], ["Cr", "2m", 0.4997, 0, 0.2508], ["B", "2m", 0.1124, 0, 0.6925], ["B", "2m", 0.1129, 0, 0.1953], ["B", "2m", 0.3875, 0, 0.4438], ["B", "2m", 0.3884, 0, 0.9435]], "relaxed_in": "r²SCAN", "starting_structure": "a calculated one from the Materials Project"}, "values": {"plasma_frequency_eV": 2.85, "rms_fermi_velocity_1e5_m_per_s": 2.92, "resistivity_times_mean_free_path_1e-16_ohm_m2": 19.6, "lowest_plasma_frequency_eV": 2.51, "highest_plasma_frequency_eV": 3.27, "resistivity_times_mean_free_path_along_best_axis_1e-16_ohm_m2": 14.3, "resistivity_times_mean_free_path_along_worst_axis_1e-16_ohm_m2": 26.4, "spin_polarisation_of_current_percent": -31}, "ground_state": {"method": "r²SCAN", "program": "dft", "energy_above_hull_meV_per_atom": 15, "magnetic_order": "ferromagnetic", "kind_of_order_is_decided_in_this_method": false}, "notes_on_the_results": {"notes": ["The plasma frequency is 3.27 eV along b, 2.71 at 10° from a and 2.51 at 10° from c, with a root mean square of 2.85.", "The resistivity times λ is 14.3 × 10⁻¹⁶ Ω m² along b, 22.0 at 11° from a and 26.4 at 11° from c, with a harmonic mean of 19.6.", "The mean plasma frequency is 1.68 eV for the majority spin and 2.30 eV for the minority spin, which add in squares. In these sums the two spins have 0.17 and 0.17 states per eV and atom, with root-mean-square velocities of 2.42 and 3.35 × 10⁵ m/s. With one relaxation time, the current's spin polarisation is 31%, in favour of the minority spin.", "The remaining notes are on the crystal's structure and ground state.", "The magnetic order is undecided, since the lowest states are too close to rank with confidence. DFT often gives a metal weak moments that the real one lacks, so this one's may not be real."]}, "run_times": {"this_property": ["r²SCAN single point with band energies, 12 runs (20 atoms, 504 k-points, spin-polarised): from 55 s (bands at 105 k-points) to 1.8 min (bands at 320 k-points) on 16 vCPUs (AMD EPYC), summing to 16 min.", "BoltzTraP2, band interpolation and Boltzmann transport, 4 runs (20 atoms): from 4 s (19 bands, 105 irreducible k-points) to 25 s (21 bands, 2,184 irreducible k-points) on 4 vCPUs (AMD EPYC), summing to 40 s.", "Together these used 4.3 vCPU-hours."]}}